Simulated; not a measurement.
{"formula": "MgPtZn2", "space_group": "I4/mmm", "property": "electron–phonon coupling and superconductivity", "method": {"name": "Harmonic phonons and their coupling to the electrons by linear response in PBEsol, with spin–orbit coupling, and then the isotropic Eliashberg equations, with an assumed μ* of 0.13, the conventional value (arXiv:cond-mat/9604124), which we take at the phonons' root mean square energy", "program": "dft", "known_error": "In our tests on 11 heavy superconductors it gave 0.4 to 3.4 times the measured transition temperatures, and typically 0.8 times."}, "notes": ["The mesh of phonons stands for a supercell 11 Å wide. The electrons' smearing of 0.4 eV, with which the phonons were calculated, can hide a weak charge-density wave. For the sums over the Fermi surface, the phonons and their coupling were interpolated onto a much denser mesh.", "A transition temperature of zero means that none was found down to 0.1 K.", "It's in PBEsol since we don't run r²SCAN's linear response with spin–orbit coupling."], "caution": "Some of these results are doubtful; see the notes after them.", "values": {"electron_phonon_coupling_lambda": 0.27, "lambda_by_the_element_that_moves": {"Mg": 0.03, "Pt": 0.15, "Zn": 0.09}, "three_lowest_branches_share_of_lambda_percent": 63, "most_strongly_coupled_share_of_the_zone_that_gives_half_of_lambda_percent": 39, "superconducting_temperature_K": 0.0, "superconducting_temperature_at_other_mu_star_K": {"0.10": 0, "0.16": 0}, "superconducting_temperature_anisotropic_K": 0.0, "sommerfeld_coefficient_with_phonon_enhancement_mJ_per_K2_per_mol_of_formula_units": 2.7, "states_of_both_spins_at_fermi_level_per_eV_per_atom": 0.23, "plasma_energy_eV": 6.4, "root_mean_square_fermi_speed_1e6_m_per_s": 1.0, "coupling_weighted_logarithmic_mean_phonon_energy_meV": 12, "coupling_weighted_root_mean_square_phonon_energy_meV": 16, "lambda_times_mean_square_phonon_energy_meV2": 69, "phonon_energy_below_which_half_of_lambda_lies_meV": 11, "highest_phonon_energy_meV": 38}, "structure": {"cell": {"a": 3.836, "c": 7.979}, "sites": [["Mg", "2a", 0, 0, 0], ["Pt", "2b", 0, 0, 0.5], ["Zn", "4d", 0, 0.5, 0.25]], "relaxed_in": "r²SCAN", "starting_structure": "a calculated one from the Open Quantum Materials Database"}, "ground_state": {"method": "r²SCAN", "program": "dft", "energy_above_hull_meV_per_atom": 4, "magnetic_order": "none"}, "notes_on_the_results": {"notes": ["The values aren't for the structure given, but for the one to which it relaxes again in PBEsol without spin–orbit coupling, where its volume is 1.1% smaller.", "With an eighth of the points on the mesh for the Fermi surface, λ comes out within 1%. The full mesh's density of states is within 3% of the converged one. The phonons' own mesh wasn't refined. The phonons were calculated directly at none of the wavevectors that would double the primitive cell, so an instability there could be missed.", "The remaining notes are on the crystal's structure and ground state.", "Learned potentials relaxed some other structures of this formula and put them higher, and DFT didn't calculate them, so one may still be lower."]}, "run_times": {"this_property": ["PBEsol single point (4 atoms, 147 k-points): 4 s on 4 vCPUs (Intel Xeon).", "PBEsol relaxation, 2 runs (4 atoms): 10 s (600 k-points, 7 steps) and 21 s (3,456 k-points, 5 steps) on 4 vCPUs (Intel Xeon).", "PBEsol+SOC DFPT electron–phonon coupling with its ground state, Boltzmann resistivity and Eliashberg equations (4 atoms, 9×9×9 k-mesh, 3×3×3 q-mesh, 22×22×22 fine k- and q-mesh): 44 min on 60 vCPUs (Intel Xeon).", "Together these used 44 vCPU-hours."]}}